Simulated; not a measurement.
{"formula": "CoGaRhO4", "space_group": "P4_122", "property": "lattice thermal conductivity", "of": {"temperature_K": 600}, "method": {"name": "the phonons' Boltzmann equation with three-phonon, four-phonon and isotope scattering but none by spins, and wave-like tunnelling between branches, on forces from r²SCAN+U", "program": "The DFT code, phono3py 4.13 and FourPhonon 1.3, with our own scripts for the force constants", "known_error": "In our test of r²SCAN near 300 K on 44 crystals that are bonded in three dimensions, it lay typically 13% above single crystals' measured values and 50% above polycrystals', and one in ten was off by a factor of 2. None of those was a metal or a magnet, or held hydrogen."}, "notes": ["The conductivity is a mean over directions, for the perfect lattice as it is at 0 K, whether or not that survives to this temperature.", "The force constants were fitted to the forces in 50 randomly displaced supercells, with Born charges found by perturbation theory with PBEsol+U, on the crystal as relaxed in that, with a U of 3.32 eV on Co.", "The forces are those of the antiferromagnetic state that was calculated, at 0 K. Heat that the spins carry is left out, and so is their scattering of phonons. That scattering would lower the lattice's part, above all where the spins are disordered. In our test at 300 K, MnF₂, MnO and MnTe, and NiO and Fe₂O₃ with a U, came out at 0.7 to 1.4 times their measured conductivities, but Cr₂O₃ at 3.4 times.", "The strongest bonds set the cubic forces' share, which says little of a loosely held atom.", "The carriers' medians are weighted by the heat that each mode carries, and that of the free path needn't be the product of the other two. These medians follow whichever modes still carry the heat, so more scattering can raise them.", "Branches are counted from the lowest at each wavevector.", "The phonons' mesh has 245 wavevectors, and a listed mode's share of the heat is that of all its equivalent wavevectors together. The modes nearest Γ also stand for the longer waves that the mesh misses, so their shares, and those of the lowest frequencies, depend on the mesh.", "Tunnelling between branches is in the conductivity, and is left out of the shares of the heat and of the medians.", "The crystal is taken as perfectly ordered, and any mixing of its elements on one kind of site, as in a solid solution, would usually lower the conductivity, and greatly if their masses differ widely.", "An element's sites are numbered in the order in which the structure lists them.", "The heat capacity and the diffusivity too are the vibrations' alone.", "Wavevectors q are in the reciprocal axes of the conventional cell.", "The remaining notes are on the crystal's structure and ground state.", "In our tests on oxides, the gap in r²SCAN with a U missed measured ones by 0.5 eV on average, and was about as often too wide as too narrow.", "r²SCAN+U can choose the wrong magnetic order, or give one to a crystal that really has none."], "values": {"conductivity_W_per_m_K": 14, "conductivity_by_axis_W_per_m_K": {"a": 14, "b": 14, "c": 15}, "isotopically_pure_conductivity_W_per_m_K": 14, "conductivity_in_100_nm_grains_W_per_m_K": 7.4, "conductivity_by_axis_within_one_100_nm_grain_W_per_m_K": {"a": 7.3, "b": 7.3, "c": 7.6}, "frequency_below_which_heat_is_carried_in_100_nm_grains_cm-1": {"50%": 86, "90%": 174}, "percent_of_heat_by_the_lowest_three_branches_in_100_nm_grains": 68, "lattice_thermal_diffusivity_mm2_per_s": 4.0, "isochoric_heat_capacity_MJ_per_m3_K": 3.56, "heat_carriers": {"median_free_path_nm": 87, "median_speed_km_per_s": 3.5, "median_lifetime_ps": 22, "percent_of_heat_capacity_that_carries_half_the_heat": 0.54}, "frequency_below_which_heat_is_carried_cm-1": {"50%": 65, "90%": 124}, "percent_of_heat_by_frequency_cm-1": {"0 to 40": 20, "40 to 60": 24, "60 to 80": 18, "80 to 100": 15, "100 to 120": 11, "120 to 140": 4, "140 to 160": 1, "160 to 180": 1, "over 180": 5}, "percent_of_heat_by_branch": {"1": 26, "2": 33, "3": 23, "4": 6, "5": 5, "6": 0, "7 to 84": 8}, "modes_that_carry_the_most_heat": [{"branch": 3, "at": "q = (1/7, 0, 0)", "equivalent_wavevectors": 4, "frequency_cm-1": 54, "speed_km_per_s": 6.7, "lifetime_ps": 42, "percent_of_heat": 5.7}, {"branch": 2, "at": "q = (1/7, 0, 0)", "equivalent_wavevectors": 4, "frequency_cm-1": 29, "speed_km_per_s": 3.6, "lifetime_ps": 140, "percent_of_heat": 5.7}, {"branch": 3, "at": "q = (1/7, 0, 1/5)", "equivalent_wavevectors": 8, "frequency_cm-1": 77, "speed_km_per_s": 6.6, "lifetime_ps": 21, "percent_of_heat": 4.7}, {"branch": 2, "at": "q = (1/7, 0, 1/5)", "equivalent_wavevectors": 8, "frequency_cm-1": 37, "speed_km_per_s": 3.2, "lifetime_ps": 61, "percent_of_heat": 3.4}, {"branch": 1, "at": "q = (1/7, 0, 1/5)", "equivalent_wavevectors": 8, "frequency_cm-1": 34, "speed_km_per_s": 3.1, "lifetime_ps": 62, "percent_of_heat": 3.1}, {"branch": 2, "at": "q = (1/7, 1/7, 1/5)", "equivalent_wavevectors": 8, "frequency_cm-1": 50, "speed_km_per_s": 3.6, "lifetime_ps": 49, "percent_of_heat": 3.0}, {"branch": 1, "at": "q = (1/7, 0, 0)", "equivalent_wavevectors": 4, "frequency_cm-1": 23, "speed_km_per_s": 3.0, "lifetime_ps": 110, "percent_of_heat": 2.9}, {"branch": 1, "at": "q = (1/7, 1/7, 0)", "equivalent_wavevectors": 4, "frequency_cm-1": 41, "speed_km_per_s": 3.6, "lifetime_ps": 80, "percent_of_heat": 2.8}], "heat_capacity_weighted_anharmonic_linewidth_percent_of_frequency": 1.9, "cubic_forces_at_classical_thermal_displacements_percent_of_harmonic": 20, "four_phonon_percent_of_heat_carrying_phonons_scattering": 6, "tunnelling_percent_of_conductivity": 5}, "structure": {"cell": {"a": 5.971, "c": 8.431}, "sites": [["Co", "4c", 0.2536, 0.2536, 0.375], ["Ga", "4a", 0, 0.2431, 0], ["Rh", "4b", 0.5, 0.2429, 0], ["O", "8d", 0.0161, 0.2428, 0.7636], ["O", "8d", 0.2432, 0.4702, 0.9917]], "relaxed_in": "r²SCAN+U (U = 2.3 eV on Co)", "starting_structure": "a calculated one from the Open Quantum Materials Database"}, "ground_state": {"method": "r²SCAN+U", "program": "dft", "energy_above_hull_meV_per_atom": 0, "magnetic_order": "antiferromagnetic"}, "notes_on_the_results": {"notes": ["The conductivity would be 7% higher without four-phonon scattering, and unchanged in the relaxation-time approximation.", "Our own correction for the longest sound waves, which phono3py's mesh samples poorly, gives 17% of the conductivity.", "The grains' walls are taken to scatter every phonon. The conductivity in grains includes 0.71 W/(m K) of tunnelling, which was calculated again with the walls' scattering added to the modes' widths. The values by axis within one grain include tunnelling.", "Tunnelling isn't calculated again for the mean values without four-phonon scattering and with one isotope of each element, but is held at 0.71 W/(m K).", "By the fitted force constants, the lowest optical mode at Γ is 121 cm⁻¹, moving the atoms mostly perpendicular to c, with 40% of its kinetic energy on Co, 24% on Ga, 22% on Rh and 13% on O; and the lowest mode of the waves that double the cell, at Z, is 70 cm⁻¹, moving the atoms mostly perpendicular to c, with 32% of its kinetic energy on Rh, 25% on Ga, 23% on Co and 20% on O (11% on O2). A mode can be low because its atoms are heavy, so these shares needn't show which atom is held most loosely.", "A separate calculation of its harmonic spectrum, by frozen waves, found no imaginary mode at its own wavevectors."]}, "run_times": {"this_property": ["Drawing of randomly displaced supercells: 2 s on 4 vCPUs (AMD EPYC).", "r²SCAN+U single point, 54 runs (spin-polarised): from 42 s (84 atoms, 2×2×2 k-mesh) to 4.4 min (140 atoms, 12 k-points) on 16 vCPUs (Intel Xeon), summing to 97 min.", "PBEsol+U single point, 2 runs (28 atoms, 36 k-points, spin-polarised): 23 to 28 s each on 4 vCPUs (Intel Xeon).", "PBEsol+U single point (28 atoms, 150 k-points, spin-polarised): 21 s on 16 vCPUs (Intel Xeon).", "PBEsol+U search for the lowest filling of the orbitals (28 atoms, 8 k-points, spin-polarised, light settings): 73 s on 4 vCPUs (Intel Xeon).", "PBEsol+U relaxation (28 atoms, 36 k-points, spin-polarised, 6 steps): 21 s on 16 vCPUs (Intel Xeon).", "PBEsol+U single point with band energies, 3 runs (28 atoms, 150 k-points, spin-polarised): from 46 s (bands at 30 k-points) to 1.8 min (bands at 109 k-points) on 16 vCPUs (Intel Xeon), summing to 3.4 min.", "PBEsol+U DFPT permittivity and Born charges with their ground state (28 atoms, 72 k-points, further k-points of its own for the field's response, spin-polarised): 4.6 min on 16 vCPUs (Intel Xeon).", "phono3py and FourPhonon, phonon Boltzmann transport with three-phonon scattering and randomly sampled four-phonon processes, after a fit of force constants to given forces (28 atoms, 245 three-phonon q-points): 4.7 min on 16 vCPUs (Intel Xeon).", "Together these used 30 vCPU-hours."]}}